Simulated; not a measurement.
{"formula": "Ca2MnB10", "space_group": "Pbam", "property": "Bader charges", "method": {"name": "r²SCAN, with Bader's analysis of the density", "program": "our DFT code", "known_error": "In our tests on over 100 crystals, our DFT code's and VASP's mean charges of an element differed by 0.01 e in the median, and by about 0.3 e at most, in perchlorates, where our DFT code's match a calculation with all the electrons."}, "notes": ["Sites are numbered by element in the order of the structure's list, and are given only where an element's atoms differ by 0.05 e or more.", "A Bader charge is not an oxidation state: in a salt it's usually smaller, and in an alloy it also counts how the atoms share the space.", "Our own script averages the atoms' charges, and gives any maximum of the density on a bond between two like atoms of a non-metal or metalloid to those atoms.", "Electrons between the atoms, as in an electride, count as an atom's unless the density has a maximum there.", "The remaining notes are on the crystal's structure and ground state.", "r²SCAN can give a metal moments that are too large, or that the real one lacks, and can choose the wrong order."], "structure": {"cell": {"a": 5.675, "b": 11.322, "c": 4.181}, "sites": [["Ca", "4g", 0.1865, 0.3596, 0], ["Mn", "2b", 0, 0, 0.5], ["B", "4h", 0.0399, 0.189, 0.5], ["B", "4h", 0.1227, 0.5432, 0.5], ["B", "4h", 0.154, 0.6981, 0.5], ["B", "8i", 0.2084, 0.1161, 0.2009]], "relaxed_in": "r²SCAN", "starting_structure": "a calculated one from the Alexandria database"}, "values": {"mean_charges_e": {"Ca": 1.51, "Mn": 0.74, "B": -0.38}, "charges_of_unlike_sites_e": {"B1": -0.41, "B2": -0.41, "B3": -0.28, "B4": -0.39}, "mean_basin_volumes_Å3": {"Ca": 12.4, "Mn": 11.3, "B": 9.8}}, "ground_state": {"method": "r²SCAN", "program": "our DFT code", "energy_above_hull_meV_per_atom": 58, "magnetic_order": "antiferromagnetic"}, "run_times": {"this_property": ["Our DFT code, r²SCAN single point with Bader charges (26 atoms, 324 k-points, spin-polarised): 1.8 min on 16 vCPUs (Intel Xeon)."]}}